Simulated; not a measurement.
{"formula": "NpBPO", "space_group": "Pmc2_1", "property": "altermagnetism and spin splitting", "method": {"name": "r²SCAN", "program": "dft", "known_error": "Its classing of a given order agreed with a second analysis for all 137 antiferromagnets in our tests, so it is as sure as the calculated order and structure."}, "notes": ["These values belong to the calculated collinear order, which may well not be the real one, and another order would have others.", "The values leave out spin–orbit coupling.", "The remaining notes are on the crystal's structure and ground state.", "A partly filled 5f shell has several states in r²SCAN, and a calculation can end in one that is up to 0.1 eV per atom above the lowest, with another gap and another ranking of the magnetic orders. In our tests, r²SCAN's volumes for metals with moments on uranium, plutonium or americium ran from 6% too small to 15% too large. An order of the 5f electrons can distort a crystal far more here than it really does: in our tests it strained a cubic one by 3.5%.", "The moments on neptunium are the spins alone, without the orbital moment, which opposes the spin and is usually as large or larger. The real moments on neptunium, and their order, may be quite different, and in many such metals they vanish.", "DFT can miss strong correlation in the 5f bands of neptunium, so the real states at the Fermi level may be quite different.", "r²SCAN can give a metal moments that are too large, or that the real one lacks, and can choose the wrong order."], "caution": "The crystal's structure or ground state is in some doubt; see the notes after the results.", "structure": {"cell": {"a": 3.284, "b": 7.024, "c": 5.806}, "sites": [["Np", "2a", 0, 0.2371, 0], ["B", "2b", 0.5, 0.3337, 0.4478], ["P", "2a", 0, 0.1847, 0.4896], ["O", "2b", 0.5, 0.4718, 0.9384]], "relaxed_in": "r²SCAN", "starting_structure": "a calculated one from the Open Quantum Materials Database"}, "values": {"is_altermagnet": false, "largest_spin_moment_within_a_sphere_μB": 3.38, "best_other_order_less_best_altermagnet_meV_per_magnetic_atom": -63}, "ground_state": {"method": "r²SCAN", "program": "dft", "energy_above_hull_meV_per_atom": 522, "magnetic_order": "antiferromagnetic"}, "notes_on_the_results": {"notes": ["In the calculated order, spins are opposed in half of the Np–Np pairs at 3.28 Å and in none at 4.42 Å. The real crystal's pattern can be another.", "It isn't an altermagnet, since a translation takes one spin's atoms to the other's, which makes the two spins' bands the same at every k-point. Of the orders that were searched, the best altermagnet lies 63 meV per Np higher.", "The remaining notes are on the crystal's structure and ground state.", "In its magnetic order, a distortion shifts atoms by up to 0.03 Å, which is averaged out in the structure that is given.", "The ground state's bands, in r²SCAN, touch or overlap only slightly, and that functional can close a real gap."]}}